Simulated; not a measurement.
{"material": "Zn(0001) on Hf-ended SrHfO₃(010) (orthorhombic perovskite structure)", "family": "metal films on oxides and halides", "design": {"metal": "Zn(0001)", "substrate": "SrHfO3(010):Hf"}, "interface": "Zn(0001) on Hf-ended SrHfO₃(010) (orthorhombic perovskite structure)", "metal_structure": "hcp", "model": "A clean film on a clean face, at 0 K. It is strained to a common cell with at least six of its atoms to a layer, and never to a smaller one or a multiple of that, even where the two lattices match, so it usually meets the face at many different sites. The work of adhesion is the work to part them, or twice the metal's surface energy if that is less. The contact angle follows from it by the Young–Dupré equation.", "method": "r²SCAN+rVV10 with PAW at 450 eV, in the DFT code. The learned potential PET-MAD searched for the face's reconstruction and the film's placing, and DFT relaxed the lowest that it found, with the ceramic's lower half held and the film's outer layers rigid. There is no dipole correction. Each material's crystal and surface energy, and an insulator's band edges, were calculated once beforehand, and aren't among this design's timed runs.", "check_against_measurements": {"summary": "The work of adhesion was compared with published wetting, mostly read at second hand (Harding 1970, Ogino 1973, Li 1992, Gladkikh 2015, and others). Nearly all is of liquid drops, whose works were divided by 0.78, the median ratio of the liquids' measured tensions to the calculated surface energies. On 46 pairs, changes were 0.73 J/m² off, against 0.84 for predicting none, but changes of substrate alone were no better than predicting none, and Fe, Co and Ni on silica came out about 1 J/m² too low. So the least change is supported only for a change of metal. A single contact angle, fitted to all pairs, does better, at 0.60. Pairs that reacted in the laboratory were left out, though some are allowed here, such as Ti on MgO. The angle was not scored, and the height and the barrier are unchecked. Three pairs that were found later, on Y₂O₃ and BaTiO₃, were missed by 0.4 to 0.6 J/m², and leave those figures nearly as they are. Only 16 of the listed crystals were compared, so the rest are unchecked, as are films of Sb, Bi and compounds.", "properties": {"work of adhesion": {"bar": "missed, with an error in a change of 0.73 J/m² where at most 0.45 was allowed, and 73% of signs right where 80% were needed", "least_change_taken_as_resolved": "0.8 J/m²"}}, "failed": {"a work of adhesion's change between two substrates": "an error in a change of 0.68 J/m², against a bar of 0.45 and 0.60 for predicting no change"}}, "warnings": ["This face's ending names its highest atoms, or an ionic crystal's highest cation, which needn't make up its whole outer plane."], "work_of_adhesion_J_per_m2": 0.81, "work_to_part_J_per_m2": 0.81, "work_to_part_before_sides_relax_J_per_m2": 1.23, "work_to_part_by_PET_MAD_J_per_m2": 0.48, "given_back_as_sides_relax_J_per_m2": {"film": 0.25, "ceramic": 0.17}, "contact_angle_degrees": 66, "metal_surface_energy_J_per_m2": 0.58, "ceramic_surface_energy_mean_of_both_faces_J_per_m2": 1.52, "first_layer_above_highest_ceramic_atom_angstrom": 2.5, "first_layer_to_nearest_ceramic_atom": {"Zn–Sr": {"least_angstrom": 4.17, "mean_angstrom": 5.08, "film_atoms": 23, "film_atoms_near_the_least": 3, "near_means_within_angstrom": 0.35}, "Zn–O": {"least_angstrom": 2.04, "mean_angstrom": 3.08, "film_atoms": 23, "film_atoms_near_the_least": 6, "near_means_within_angstrom": 0.35}, "Zn–Hf": {"least_angstrom": 2.97, "mean_angstrom": 3.37, "film_atoms": 23, "film_atoms_near_the_least": 13, "near_means_within_angstrom": 0.35}}, "in_the_top_angstrom_of_a_cell_of_the_bare_face": "4 O and 2 Hf", "area_angstrom2": 133.1, "film_principal_strains": [0.0317, -0.055], "angle_as_laid_between_film_shortest_in_plane_bond_and_face_shortest_repeat_degrees": 11.3, "k_mesh": [2, 2, 1], "electron_barrier_with_HSE06_edges_eV": 2.28, "ceramic_HSE06_gap_on_its_mesh_eV": 5.88, "barrier_range_over_the_middle_atoms_eV": 0.42, "barrier_definition": "The bulk's HSE06 conduction edge, lined up on the electrostatic potential at the slab's middle atoms, less the slab's r²SCAN+rVV10 Fermi level. The range is the span of those atoms' line-ups. That span is between single sites of a thin, relaxed slab, and isn't the mean's error. In 173 test designs the innermost atoms alone moved the mean by at most about 0.25 eV.", "bulk_HSE06_and_r2SCAN_edges_seconds_on_16_CPUs": 79, "crystals": ["SrHfO₃ is indexed in Pnma, with a = 5.781 Å, b = 8.139 Å, c = 5.754 Å, as DFT relaxed it. It started from the Materials Project's entry mp-3378, which PET-MAD relaxed first."], "structure_relaxed_by_PET_MAD": {"cell_angstrom": [[11.507, 0.0, 0.0], [0.0, 11.562, 0.0], [0.0, 0.0, 27.305]], "elements": ["Sr", "Sr", "Sr", "Sr", "Sr", "Sr", "Sr", "Sr", "O", "O", "O", "O", "O", "O", "O", "O", "O", "O", "O", "O", "O", "O", "O", "O", "Hf", "Hf", "Hf", "Hf", "Hf", "Hf", "Hf", "Hf", "O", "O", "O", "O", "O", "O", "O", "O", "Sr", "Sr", "Sr", "Sr", "Sr", "Sr", "Sr", "Sr", "O", "O", "O", "O", "O", "O", "O", "O", "O", "O", "O", "O", "O", "O", "O", "O", "Hf", "Hf", "Hf", "Hf", "Hf", "Hf", "Hf", "Hf", "O", "O", "O", "O", "O", "O", "O", "O", "Zn", "Zn", "Zn", "Zn", "Zn", "Zn", "Zn", "Zn", "Zn", "Zn", "Zn", "Zn", "Zn", "Zn", "Zn", "Zn", "Zn", "Zn", "Zn", "Zn", "Zn", "Zn", "Zn", "Zn", "Zn", "Zn", "Zn", "Zn", "Zn", "Zn", "Zn", "Zn", "Zn", "Zn", "Zn", "Zn", "Zn", "Zn", "Zn", "Zn", "Zn", "Zn", "Zn", "Zn", "Zn", "Zn", "Zn", "Zn", "Zn", "Zn", "Zn", "Zn", "Zn", "Zn", "Zn", "Zn", "Zn", "Zn", "Zn", "Zn", "Zn", "Zn", "Zn", "Zn", "Zn", "Zn", "Zn", "Zn", "Zn", "Zn", "Zn", "Zn", "Zn", "Zn", "Zn", "Zn", "Zn", "Zn", "Zn", "Zn", "Zn", "Zn", "Zn", "Zn", "Zn", "Zn", "Zn", "Zn", "Zn", "Zn", "Zn", "Zn"], "positions_angstrom": [[11.408, 5.559, 5.641], [11.408, 11.34, 5.641], [5.654, 5.559, 5.641], [5.654, 11.34, 5.641], [2.976, 2.668, 5.642], [2.976, 8.449, 5.642], [8.73, 2.668, 5.642], [8.73, 8.449, 5.642], [5.371, 3.041, 5.5], [5.371, 8.822, 5.5], [11.125, 3.041, 5.5], [11.125, 8.822, 5.5], [3.26, 0.15, 5.5], [3.26, 5.931, 5.5], [9.013, 0.15, 5.5], [9.013, 5.931, 5.5], [1.665, 4.096, 7.228], [1.665, 9.878, 7.228], [7.419, 4.096, 7.228], [7.419, 9.878, 7.228], [1.212, 1.206, 7.228], [1.212, 6.987, 7.228], [6.966, 1.206, 7.228], [6.966, 6.987, 7.228], [2.87, 11.537, 7.483], [2.87, 5.756, 7.483], [8.624, 11.537, 7.483], [8.624, 5.756, 7.483], [0.007, 2.865, 7.483], [0.007, 8.646, 7.483], [5.761, 2.865, 7.483], [5.761, 8.646, 7.483], [4.503, 4.524, 7.822], [4.503, 10.305, 7.822], [10.257, 4.524, 7.822], [10.257, 10.305, 7.822], [4.128, 1.633, 7.822], [4.128, 7.414, 7.822], [9.881, 1.633, 7.822], [9.881, 7.414, 7.822], [2.894, 2.995, 9.606], [2.883, 8.787, 9.615], [8.672, 2.965, 9.693], [8.701, 8.804, 9.654], [5.755, 0.114, 9.642], [5.759, 5.907, 9.636], [11.448, 0.104, 9.68], [11.428, 5.901, 9.656], [2.418, 5.704, 9.557], [2.464, 11.606, 9.566], [8.273, 5.749, 9.617], [8.294, 11.566, 9.59], [0.378, 2.808, 9.63], [0.344, 8.544, 9.59], [6.165, 2.788, 9.575], [6.181, 8.546, 9.559], [4.207, 1.531, 11.267], [4.204, 7.322, 11.178], [9.991, 1.522, 11.281], [9.96, 7.321, 11.295], [4.406, 4.425, 11.138], [4.388, 10.208, 11.172], [10.152, 4.409, 11.345], [10.164, 10.185, 11.323], [-0.003, 2.876, 11.592], [0.042, 8.679, 11.572], [5.707, 2.907, 11.513], [5.762, 8.74, 11.495], [2.862, -0.014, 11.508], [2.914, 5.799, 11.479], [8.615, -0.004, 11.577], [8.625, 5.831, 11.58], [1.184, 1.134, 11.945], [1.284, 6.998, 11.856], [7.133, 1.422, 11.849], [6.981, 7.096, 11.919], [1.692, 4.062, 11.809], [1.61, 9.925, 11.624], [7.221, 4.299, 11.793], [7.274, 10.041, 11.641], [16.875, 12.065, 14.721], [9.844, 12.597, 14.516], [7.366, 13.407, 13.892], [14.329, 13.184, 14.724], [11.838, 14.198, 14.879], [9.28, 15.04, 14.636], [6.991, 15.94, 13.848], [16.437, 14.67, 14.644], [13.678, 15.505, 13.776], [11.226, 16.681, 14.613], [8.699, 17.569, 14.82], [6.367, 18.539, 13.895], [15.434, 17.133, 14.501], [13.056, 18.306, 13.937], [10.715, 19.199, 14.648], [8.301, 20.12, 14.741], [17.307, 21.023, 14.681], [15.232, 19.652, 14.32], [12.738, 20.808, 14.638], [10.303, 21.705, 14.296], [7.808, 11.057, 14.736], [14.814, 22.214, 14.635], [12.263, 11.793, 13.761], [6.775, 12.15, 17.094], [11.306, 12.598, 16.906], [8.757, 13.644, 16.953], [15.794, 13.159, 16.966], [13.322, 14.124, 17.142], [10.807, 15.148, 17.134], [8.272, 16.142, 17.043], [6.276, 14.684, 17.143], [15.339, 15.698, 16.946], [12.863, 16.61, 16.715], [10.3, 17.662, 17.066], [7.7, 18.624, 17.109], [17.43, 17.086, 16.104], [14.771, 18.156, 17.038], [12.311, 19.132, 16.983], [9.771, 20.166, 17.1], [7.257, 21.164, 17.028], [16.79, 19.563, 17.051], [14.289, 20.653, 16.863], [11.763, 21.671, 17.076], [9.298, 11.127, 17.001], [16.28, 22.153, 17.05], [13.777, 11.598, 17.062], [16.827, 11.974, 19.434], [9.822, 12.477, 19.434], [7.32, 13.482, 19.434], [14.325, 12.979, 19.434], [11.823, 13.985, 19.434], [9.322, 14.99, 19.434], [6.82, 15.996, 19.434], [16.326, 14.487, 19.434], [13.825, 15.493, 19.434], [11.323, 16.498, 19.434], [8.821, 17.504, 19.434], [6.32, 18.509, 19.434], [15.826, 17.001, 19.434], [13.324, 18.006, 19.434], [10.823, 19.012, 19.434], [8.321, 20.017, 19.434], [17.327, 21.022, 19.434], [15.326, 19.514, 19.434], [12.824, 20.52, 19.434], [10.322, 21.525, 19.434], [7.821, 10.968, 19.434], [14.825, 22.028, 19.434], [12.324, 11.471, 19.434], [6.82, 12.141, 21.805], [11.323, 12.644, 21.805], [8.821, 13.65, 21.805], [15.826, 13.147, 21.805], [13.324, 14.152, 21.805], [10.823, 15.158, 21.805], [8.321, 16.163, 21.805], [6.32, 14.655, 21.805], [15.326, 15.66, 21.805], [12.824, 16.666, 21.805], [10.322, 17.671, 21.805], [7.821, 18.676, 21.805], [17.327, 17.168, 21.805], [14.825, 18.174, 21.805], [12.324, 19.179, 21.805], [9.822, 20.185, 21.805], [7.32, 21.19, 21.805], [16.826, 19.682, 21.805], [14.325, 20.687, 21.805], [11.823, 21.693, 21.805], [9.322, 11.136, 21.805], [16.326, 22.195, 21.805], [13.825, 11.639, 21.805]]}, "structure_relaxed_by_DFT": {"cell_angstrom": [[11.507, 0.0, 0.0], [0.0, 11.562, 0.0], [0.0, 0.0, 27.305]], "elements": ["Sr", "Sr", "Sr", "Sr", "Sr", "Sr", "Sr", "Sr", "O", "O", "O", "O", "O", "O", "O", "O", "O", "O", "O", "O", "O", "O", "O", "O", "Hf", "Hf", "Hf", "Hf", "Hf", "Hf", "Hf", "Hf", "O", "O", "O", "O", "O", "O", "O", "O", "Sr", "Sr", "Sr", "Sr", "Sr", "Sr", "Sr", "Sr", "O", "O", "O", "O", "O", "O", "O", "O", "O", "O", "O", "O", "O", "O", "O", "O", "Hf", "Hf", "Hf", "Hf", "Hf", "Hf", "Hf", "Hf", "O", "O", "O", "O", "O", "O", "O", "O", "Zn", "Zn", "Zn", "Zn", "Zn", "Zn", "Zn", "Zn", "Zn", "Zn", "Zn", "Zn", "Zn", "Zn", "Zn", "Zn", "Zn", "Zn", "Zn", "Zn", "Zn", "Zn", "Zn", "Zn", "Zn", "Zn", "Zn", "Zn", "Zn", "Zn", "Zn", "Zn", "Zn", "Zn", "Zn", "Zn", "Zn", "Zn", "Zn", "Zn", "Zn", "Zn", "Zn", "Zn", "Zn", "Zn", "Zn", "Zn", "Zn", "Zn", "Zn", "Zn", "Zn", "Zn", "Zn", "Zn", "Zn", "Zn", "Zn", "Zn", "Zn", "Zn", "Zn", "Zn", "Zn", "Zn", "Zn", "Zn", "Zn", "Zn", "Zn", "Zn", "Zn", "Zn", "Zn", "Zn", "Zn", "Zn", "Zn", "Zn", "Zn", "Zn", "Zn", "Zn", "Zn", "Zn", "Zn", "Zn", "Zn", "Zn", "Zn", "Zn"], "positions_angstrom": [[11.408, 5.559, 5.641], [11.408, 11.34, 5.641], [5.654, 5.559, 5.641], [5.654, 11.34, 5.641], [2.976, 2.668, 5.642], [2.976, 8.449, 5.642], [8.73, 2.668, 5.642], [8.73, 8.449, 5.642], [5.371, 3.041, 5.5], [5.371, 8.822, 5.5], [11.125, 3.041, 5.5], [11.125, 8.822, 5.5], [3.26, 0.15, 5.5], [3.26, 5.931, 5.5], [9.013, 0.15, 5.5], [9.013, 5.931, 5.5], [1.665, 4.096, 7.228], [1.665, 9.878, 7.228], [7.419, 4.096, 7.228], [7.419, 9.878, 7.228], [1.212, 1.206, 7.228], [1.212, 6.987, 7.228], [6.966, 1.206, 7.228], [6.966, 6.987, 7.228], [2.87, 11.537, 7.483], [2.87, 5.756, 7.483], [8.624, 11.537, 7.483], [8.624, 5.756, 7.483], [0.007, 2.865, 7.483], [0.007, 8.646, 7.483], [5.761, 2.865, 7.483], [5.761, 8.646, 7.483], [4.503, 4.524, 7.822], [4.503, 10.305, 7.822], [10.257, 4.524, 7.822], [10.257, 10.305, 7.822], [4.128, 1.633, 7.822], [4.128, 7.414, 7.822], [9.881, 1.633, 7.822], [9.881, 7.414, 7.822], [2.895, 2.984, 9.595], [2.883, 8.784, 9.615], [8.676, 2.959, 9.687], [8.689, 8.791, 9.65], [5.75, 0.097, 9.642], [5.77, 5.903, 9.631], [11.457, 0.098, 9.671], [11.419, 5.894, 9.65], [2.405, 5.714, 9.548], [2.472, 11.608, 9.566], [8.285, 5.748, 9.618], [8.291, 11.588, 9.584], [0.378, 2.82, 9.625], [0.351, 8.54, 9.589], [6.171, 2.789, 9.572], [6.171, 8.559, 9.554], [4.221, 1.517, 11.25], [4.224, 7.303, 11.162], [10.006, 1.51, 11.267], [9.974, 7.308, 11.282], [4.397, 4.412, 11.112], [4.366, 10.188, 11.173], [10.141, 4.394, 11.35], [10.15, 10.174, 11.291], [0.001, 2.875, 11.585], [0.034, 8.68, 11.561], [5.708, 2.905, 11.503], [5.757, 8.733, 11.495], [2.863, -0.012, 11.515], [2.916, 5.795, 11.456], [8.624, -0.005, 11.56], [8.633, 5.826, 11.588], [1.19, 1.146, 11.929], [1.312, 7.02, 11.862], [7.164, 1.447, 11.851], [7.006, 7.114, 11.888], [1.684, 4.074, 11.8], [1.577, 9.95, 11.619], [7.199, 4.318, 11.792], [7.249, 10.069, 11.599], [16.884, 12.081, 14.682], [9.853, 12.595, 14.562], [7.396, 13.422, 13.889], [14.326, 13.184, 14.702], [11.837, 14.17, 14.832], [9.276, 15.047, 14.642], [6.968, 15.963, 13.846], [16.426, 14.658, 14.631], [13.659, 15.542, 13.784], [11.273, 16.658, 14.631], [8.724, 17.567, 14.762], [6.374, 18.545, 13.903], [15.529, 17.113, 14.441], [13.081, 18.293, 13.938], [10.752, 19.166, 14.663], [8.313, 20.111, 14.661], [17.327, 21.042, 14.64], [15.246, 19.636, 14.488], [12.792, 20.784, 14.666], [10.36, 21.693, 14.497], [7.826, 11.057, 14.74], [14.837, 22.215, 14.613], [12.262, 11.792, 13.761], [6.795, 12.166, 17.025], [11.304, 12.648, 16.976], [8.78, 13.659, 16.972], [15.807, 13.164, 16.946], [13.321, 14.158, 17.048], [10.798, 15.192, 17.025], [8.274, 16.158, 17.006], [6.296, 14.682, 17.051], [15.347, 15.71, 16.97], [12.852, 16.653, 16.864], [10.282, 17.698, 17.012], [7.724, 18.649, 17.02], [17.41, 17.098, 16.18], [14.786, 18.172, 16.908], [12.312, 19.154, 16.976], [9.773, 20.198, 17.019], [7.268, 21.18, 16.982], [16.804, 19.578, 17.0], [14.29, 20.681, 16.963], [11.781, 21.696, 16.994], [9.306, 11.153, 16.984], [16.305, 22.162, 16.989], [13.786, 11.633, 16.985], [16.808, 11.998, 19.286], [9.803, 12.501, 19.286], [7.301, 13.506, 19.286], [14.306, 13.004, 19.286], [11.804, 14.009, 19.286], [9.303, 15.015, 19.286], [6.801, 16.02, 19.286], [16.307, 14.512, 19.286], [13.806, 15.517, 19.286], [11.304, 16.523, 19.286], [8.802, 17.528, 19.286], [6.301, 18.534, 19.286], [15.807, 17.025, 19.286], [13.305, 18.031, 19.286], [10.804, 19.036, 19.286], [8.302, 20.042, 19.286], [17.308, 21.047, 19.286], [15.306, 19.539, 19.286], [12.805, 20.544, 19.286], [10.303, 21.55, 19.286], [7.802, 10.993, 19.286], [14.806, 22.052, 19.286], [12.305, 11.496, 19.286], [6.801, 12.166, 21.656], [11.304, 12.669, 21.656], [8.802, 13.674, 21.656], [15.807, 13.171, 21.656], [13.305, 14.177, 21.656], [10.804, 15.182, 21.656], [8.302, 16.188, 21.656], [6.301, 14.679, 21.656], [15.306, 15.685, 21.656], [12.805, 16.69, 21.656], [10.303, 17.696, 21.656], [7.802, 18.701, 21.656], [17.308, 17.193, 21.656], [14.806, 18.198, 21.656], [12.304, 19.204, 21.656], [9.803, 20.209, 21.656], [7.301, 21.214, 21.656], [16.807, 19.706, 21.656], [14.306, 20.712, 21.656], [11.804, 21.717, 21.656], [9.303, 11.16, 21.656], [16.307, 22.22, 21.656], [13.806, 11.663, 21.656]]}, "run_times": ["search of a film's placings with PET-MAD (172 atoms): 155 s on 16 vCPUs (AMD EPYC).", "r²SCAN+rVV10 relaxation of a slab, 5 runs (80 to 172 atoms): 51 to 667 s each on 16 vCPUs (AMD EPYC, Intel Xeon).", "r²SCAN+rVV10 levels of a slab (172 atoms): 146 s on 16 vCPUs (AMD EPYC)."]}